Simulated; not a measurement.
{"formula": "CaY3Al2", "space_group": "Pmma", "property": "electric field gradients and quadrupole couplings", "method": {"name": "r²SCAN", "program": "dft", "known_error": "In our tests on 74 crystals, none a known magnet or with a U, 83 quadrupole couplings lay typically 10% from the measured ones, but small ones can be far off, and in four salts with nearly degenerate d orbitals Fe's Mössbauer splittings were mostly 1.6 to 3 times too large."}, "notes": ["The gradients are for atoms at rest. Vzz is the tensor's principal value of largest size. A coupling is the size of eQVzz/h, for the isotope's tabulated quadrupole moment Q (Stone, IAEA, INDC(NDS)-0833, 2021). A site's number counts its element's sites in the structure's order.", "The gradients are those of the magnetic state, whose order, uneven filling of the orbitals or slight distortion can give a site a gradient or an asymmetry that the structure's symmetry forbids. Where it makes a site's atoms differ, the largest is given. An NQR line leaves out the hyperfine field of that order, which would split it."], "caution": "Some of these results are doubtful; see the notes after them.", "values": {"sites": {"Ca": {"Vzz_1e21_V_per_m2": 0.22, "asymmetry": 0.39, "isotope": "43Ca", "quadrupole_coupling_size_MHz": 0.221, "highest_NQR_line_MHz": 0.047}, "Y1": {"Vzz_1e21_V_per_m2": -1.17, "asymmetry": 0.53}, "Y2": {"Vzz_1e21_V_per_m2": -2.5, "asymmetry": 0.84}, "Y3": {"Vzz_1e21_V_per_m2": 1.96, "asymmetry": 0.27}, "Al1": {"Vzz_1e21_V_per_m2": 0.62, "asymmetry": 0.34, "Vzz_axis": "along a (towards a neighbouring Y)", "isotope": "27Al", "quadrupole_coupling_size_MHz": 2.2, "highest_NQR_line_MHz": 0.645}, "Al2": {"Vzz_1e21_V_per_m2": 0.69, "asymmetry": 0.32, "Vzz_axis": "along a (towards a neighbouring Y)", "isotope": "27Al", "quadrupole_coupling_size_MHz": 2.43, "highest_NQR_line_MHz": 0.716}}}, "structure": {"cell": {"a": 6.702, "b": 5.283, "c": 9.161}, "sites": [["Ca", "2a", 0, 0, 0], ["Y", "2d", 0, 0.5, 0.5], ["Y", "2e", 0.25, 0, 0.3312], ["Y", "2f", 0.25, 0.5, 0.8342], ["Al", "2e", 0.25, 0, 0.6618], ["Al", "2f", 0.25, 0.5, 0.1716]], "relaxed_in": "r²SCAN", "starting_structure": "a guess, made by putting other elements into a known structure and scaling its cell"}, "ground_state": {"method": "r²SCAN", "program": "dft", "energy_above_hull_meV_per_atom": 28, "magnetic_order": "antiferromagnetic", "kind_of_order_is_decided_in_this_method": false}, "notes_on_the_results": {"notes": ["By Löwdin's projections, Al1's p orbital along the axis of Vzz holds 0.87 electrons, and the two across it 0.91 each on average; Al2's p orbital along the axis of Vzz holds 0.89 electrons, and the two across it 0.93 each on average. These counts move charge from anions to cations, so they compare only between sites with like neighbours, and to about 0.03 electron. In our tests an imbalance of under 0.2 electron followed the gradient poorly.", "At Ca, Y1, Y2 and Y3, a coarser mesh of k-points may change the gradient by up to a quarter, or by 0.04 × 10²¹ V/m² where it is small.", "Where the asymmetry is near 1, Vzz's sign and axis say little.", "The remaining notes are on the crystal's structure and ground state.", "The crystal's relaxation began in space group Pmc2_1 with 12 atoms in the primitive cell, and ended within 0.03 Å of the higher symmetry of space group Pmma.", "The magnetic order is undecided, since the lowest states are too close to rank with confidence. DFT often gives a metal weak moments that the real one lacks, so this one's may not be real."]}, "run_times": {"this_property": ["r²SCAN single point with electric field gradients, 2 runs (24 atoms, spin-polarised): 3.6 min (140 k-points) and 5.8 min (288 k-points) on 16 vCPUs (AMD EPYC).", "r²SCAN single point (24 atoms, 140 k-points, spin-polarised): 3.6 min on 16 vCPUs (AMD EPYC).", "Together these used 3.5 vCPU-hours."]}}